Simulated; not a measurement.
{"formula": "Y3Ru4Ga4", "space_group": "Immm", "property": "electric field gradients and quadrupole couplings", "method": {"name": "r²SCAN", "program": "dft", "known_error": "In our tests on 74 crystals, none a known magnet or with a U, 83 quadrupole couplings lay typically 10% from the measured ones, but small ones can be far off, and in four salts with nearly degenerate d orbitals Fe's Mössbauer splittings were mostly 1.6 to 3 times too large."}, "notes": ["The gradients are for atoms at rest. Vzz is the tensor's principal value of largest size. A coupling is the size of eQVzz/h, for the isotope's tabulated quadrupole moment Q (Stone, IAEA, INDC(NDS)-0833, 2021). A site's number counts its element's sites in the structure's order.", "The gradients are those of the magnetic state, whose order, uneven filling of the orbitals or slight distortion can give a site a gradient or an asymmetry that the structure's symmetry forbids. Where it makes a site's atoms differ, the largest is given. An NQR line leaves out the hyperfine field of that order, which would split it.", "The remaining notes are on the crystal's structure and ground state.", "r²SCAN can give a metal moments that are too large, or that the real one lacks, and can choose the wrong order."], "caution": "Some of these results are doubtful; see the notes after them.", "structure": {"cell": {"a": 3.548, "b": 4.306, "c": 26.622}, "sites": [["Y", "2a", 0, 0, 0], ["Y", "4j", 0.5, 0, 0.3551], ["Ru", "4i", 0, 0, 0.2555], ["Ru", "4j", 0.5, 0, 0.095], ["Ga", "4i", 0, 0, 0.45], ["Ga", "4j", 0.5, 0, 0.1896]], "relaxed_in": "r²SCAN", "starting_structure": "a calculated one from the Alexandria database"}, "values": {"sites": {"Y1": {"Vzz_1e21_V_per_m2": 8.6, "asymmetry": 0.24}, "Y2": {"Vzz_1e21_V_per_m2": -3.46, "asymmetry": 0.55}, "Ru1": {"Vzz_1e21_V_per_m2": -6.14, "asymmetry": 0.39, "isotope": "101Ru", "quadrupole_coupling_size_MHz": 68.2, "highest_NQR_line_MHz": 19.9}, "Ru2": {"Vzz_1e21_V_per_m2": 10.1, "asymmetry": 0.74, "isotope": "101Ru", "quadrupole_coupling_size_MHz": 113, "highest_NQR_line_MHz": 31.1}, "Ga1": {"Vzz_1e21_V_per_m2": 12.1, "asymmetry": 0.66, "Vzz_axis": "along a", "isotope": "69Ga", "quadrupole_coupling_size_MHz": 50.0, "highest_NQR_line_MHz": 26.7}, "Ga2": {"Vzz_1e21_V_per_m2": 7.45, "asymmetry": 0.81, "Vzz_axis": "along a", "isotope": "69Ga", "quadrupole_coupling_size_MHz": 30.8, "highest_NQR_line_MHz": 17.0}}}, "ground_state": {"method": "r²SCAN", "program": "dft", "energy_above_hull_meV_per_atom": 85, "magnetic_order": "ferromagnetic", "kind_of_order_is_decided_in_this_method": false}, "notes_on_the_results": {"notes": ["By Löwdin's projections, Ga1's p orbital along the axis of Vzz holds 0.65 electrons, and the two across it 0.81 each on average; Ga2's p orbital along the axis of Vzz holds 0.69 electrons, and the two across it 0.85 each on average. These counts move charge from anions to cations, so they compare only between sites with like neighbours, and to about 0.03 electron. In our tests an imbalance of under 0.2 electron followed the gradient poorly.", "At Y1, Y2, Ru1 and Ru2, a coarser mesh of k-points may change the gradient by up to a quarter, or by 0.04 × 10²¹ V/m² where it is small.", "Where the asymmetry is near 1, Vzz's sign and axis say little.", "The remaining notes are on the crystal's structure and ground state.", "The crystal's relaxation began in space group C2/m with 11 atoms in the primitive cell, and ended within 0.03 Å of the higher symmetry of space group Immm.", "The magnetic order is undecided, since the lowest states are too close to rank with confidence.", "The ground state leaves out spin–orbit coupling, which is strong on Ru, and can change or remove the moments, and with them the order and any gap."]}, "run_times": {"this_property": ["r²SCAN single point with electric field gradients, 2 runs (11 atoms, spin-polarised): 23 s (448 k-points) and 47 s (960 k-points) on 16 vCPUs (AMD EPYC).", "r²SCAN single point (11 atoms, 448 k-points, spin-polarised): 96 s on 16 vCPUs (Intel Xeon).", "Together these used 44 vCPU-minutes."]}}